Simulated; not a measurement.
{"formula": "BaH6F8", "space_group": "P-62c", "property": "relaxed structure and formation energy", "method": {"name": "r²SCAN", "program": "dft", "known_error": "On oxides and halides in our tests, it missed measured formation enthalpies by 0.07 eV per atom and volumes by 1% on average. Its competing phases and elements may have used any of our builds. Put on one zero, their energies agreed within 0.13 meV per atom in nine of ten, but about one magnetic run in fifty ended in another state."}, "notes": ["A learned potential took the relaxation's first steps, and DFT finished it. No distortion of lower symmetry was looked for, except any that an order of spins or orbitals brings, so the crystal may be unstable against one.", "The hull is built from a list of measured and predicted phases of these elements, in the same method. Most of those were relaxed by a learned potential and then loosely by DFT, which in a few left the potential's cell as it was.", "The formation energy leaves out zero-point energy, which matters with so much hydrogen.", "A label such as H1 counts that element's sites, in the structure's order.", "The formation energy is relative to bcc Ba, H₂ molecules and F₂ molecules.", "Our list of phases has no other structure of this formula, so none was compared.", "The gap of a halide in r²SCAN is typically 25 to 35% too narrow, by our tests."], "values": {"formation_energy_eV_per_atom": -2.221, "energy_above_hull_meV_per_atom": 0, "cohesive_energy_eV_per_atom": 3.76, "band_gap_eV": 8.64, "gap_is_direct": false, "least_direct_gap_eV": 8.67, "density_g_per_cm3": 3.0, "volume_Å3_per_atom": 10.88, "magnetic_order": "none", "dimensions_of_bonding": 3, "is_polar": false, "nearest_neighbours_Å": {"H–F": 1.0, "Ba–F": 2.83}, "neighbours": {"Ba": "12 F (6 at 2.83, 3 at 2.84 and 3 at 2.85 Å) [distorted BaF₁₂ icosahedron]", "H1, H2 and H3": "1 F at 1.00 Å, facing 1 F at 1.35 Å (F–H···F 176 to 180°)", "F1 and F4": "3 H at 1.35 Å", "F2, F3 and F5": "1 H at 1.00 Å and 2 Ba at 2.83 to 2.85 Å (Ba–F–Ba 112 to 114°)"}, "lowest_mixture_of_other_formulas": [{"formula": "HF", "space_group": "Cmc2_1", "share_of_atoms": 0.533, "formation_energy_eV_per_atom": -1.647, "structure_is_from": "our own calculations"}, {"formula": "Ba(HF2)2", "space_group": "Fddd", "share_of_atoms": 0.467, "formation_energy_eV_per_atom": -2.785, "structure_is_by_analogy": true}], "energy_above_that_mixture_meV_per_atom": -43}, "structure": {"cell": {"a": 7.787, "c": 12.437}, "sites": [["Ba", "4f", "1/3", "2/3", 0.0621], ["H", "6g", 0.1729, 0, 0], ["H", "6h", 0.0321, 0.3202, 0.25], ["H", "12i", 0.1077, 0.7258, 0.6642], ["F", "2a", 0, 0, 0], ["F", "6g", 0.3008, 0, 0], ["F", "6h", 0.169, 0.438, 0.25], ["F", "6h", 0.3125, 0.1517, 0.25], ["F", "12i", 0.0669, 0.6285, 0.6039]], "relaxed_in": "r²SCAN", "before_relaxation": {"source": "a calculated one from the Materials Project", "space_group": "P-62c", "cell": {"a": 7.768, "c": 12.386}, "sites": [["Ba", "4f", "1/3", "2/3", 0.0617], ["H", "6g", 0.1726, 0, 0], ["H", "6h", 0.0346, 0.3167, 0.25], ["H", "12i", 0.1061, 0.7287, 0.665], ["F", "2a", 0, 0, 0], ["F", "6g", 0.3013, 0, 0], ["F", "6h", 0.1713, 0.4369, 0.25], ["F", "6h", 0.3034, 0.1475, 0.25], ["F", "12i", 0.0674, 0.6295, 0.605]]}}, "notes_on_the_results": {"notes": ["Through its 12 F, Ba shares faces with 4 Ba.", "The relaxed crystal is itself among the listed phases, one from the Materials Project, and the Materials Project or the COD lists a sample in its space group.", "No moments survive from a start with parallel spins.", "The band gap is indirect, from K to Γ. The least direct gap lies at Γ."]}, "run_times": {"relaxation_and_ground_state": ["The learned potential PET-MAD, first guess at the structure, which DFT may not use (60 atoms): 26 s on 4 vCPUs (AMD EPYC).", "r²SCAN single point (60 atoms, 18 k-points, spin-polarised): 17 s on 16 vCPUs (AMD EPYC).", "r²SCAN relaxation, 2 runs (60 atoms): 21 s (75 k-points, 2 steps) and 25 s (18 k-points, 8 steps) on 16 vCPUs (AMD EPYC).", "r²SCAN single point with band energies, 2 runs (60 atoms, 18 k-points): 15 s (bands at 8 k-points) and 23 s (bands at 28 k-points) on 16 vCPUs (AMD EPYC).", "Together these used 29 vCPU-minutes."]}}